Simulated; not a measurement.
{"formula": "In2Sn2S5", "space_group": "C2/m", "property": "electric field gradients and quadrupole couplings", "method": {"name": "r²SCAN+rVV10", "program": "dft", "known_error": "In our tests on 74 crystals, 83 quadrupole couplings of various elements lay typically 10% from the measured ones, and within 25% four times in five, though small ones can be far off."}, "notes": ["The gradients are for atoms at rest. Vzz is the tensor's principal value of largest size. A coupling is the size of eQVzz/h, for the isotope's tabulated quadrupole moment Q (Stone, IAEA, INDC(NDS)-0833, 2021). A site's number counts its element's sites in the structure's order.", "Spin–orbit coupling is left out, which can move the gradients at and beside In and Sn. In our tests it moved some heavy elements' by next to nothing, and Bi's in Bi₂Se₃ by over half."], "caution": "Some of these results are doubtful; see the notes after them.", "values": {"sites": {"In": {"Vzz_1e21_V_per_m2": -14.5, "asymmetry": 0.46, "Vzz_axis": "along c (towards a neighbouring S)", "isotope": "115In", "quadrupole_coupling_size_MHz": 271, "highest_NQR_line_MHz": 44.4}, "Sn": {"Vzz_1e21_V_per_m2": -4.73, "asymmetry": 0.13}, "S1": {"Vzz_1e21_V_per_m2": -10.7, "asymmetry": 0.22, "isotope": "33S", "quadrupole_coupling_size_MHz": 17.9, "highest_NQR_line_MHz": 9.03}, "S2": {"Vzz_1e21_V_per_m2": 11.4, "asymmetry": 0.83, "isotope": "33S", "quadrupole_coupling_size_MHz": 19.2, "highest_NQR_line_MHz": 10.6}, "S3": {"Vzz_1e21_V_per_m2": -3.92, "asymmetry": 0.14, "isotope": "33S", "quadrupole_coupling_size_MHz": 6.59, "highest_NQR_line_MHz": 3.3}}}, "structure": {"cell": {"a": 13.94, "b": 3.985, "c": 10.263, "beta": 118.98}, "sites": [["In", "4i", 0.2236, 0, 0.6184], ["Sn", "4i", 0.4136, 0, 0.0979], ["S", "2a", 0, 0, 0], ["S", "4i", 0.2239, 0, 0.8496], ["S", "4i", 0.3749, 0, 0.5474]], "relaxed_in": "r²SCAN+rVV10", "starting_structure": "a calculated one from the Alexandria database"}, "ground_state": {"method": "r²SCAN+rVV10", "program": "dft", "energy_above_hull_meV_per_atom": 149, "magnetic_order": "none"}, "notes_on_the_results": {"notes": ["By Löwdin's projections, In's p orbital along the axis of Vzz holds 0.55 electrons, and the two across it 0.46 each on average. These counts move charge from anions to cations, so they compare only between sites with like neighbours, and to about 0.03 electron. In our tests an imbalance of under 0.2 electron followed the gradient poorly.", "Where the asymmetry is near 1, Vzz's sign and axis say little.", "The remaining notes are on the crystal's structure and ground state.", "In r²SCAN+rVV10, a gap as narrow as this crystal's is often half the real one, or less."]}, "run_times": {"this_property": ["r²SCAN+rVV10 single point with electric field gradients (9 atoms, 144 k-points): 17 s on 4 vCPUs (AMD EPYC).", "r²SCAN+rVV10 single point (9 atoms, 144 k-points): 25 s on 4 vCPUs (AMD EPYC).", "Together these used 2.8 vCPU-minutes."]}}